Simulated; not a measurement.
{"formula": "AlSb", "space_group": "F-43m", "property": "the band gap in the modified Becke–Johnson potential, a semilocal stand-in for a hybrid", "method": {"name": "the mBJ potential, starting from the crystal as relaxed in r²SCAN+rVV10", "program": "VASP 6.6.1", "run_in": "mBJ", "in_general": "Tran and Blaha's potential (2009) is made for gaps. It is self-consistent on the ground state's structure and magnetic order, without spin–orbit coupling. In our tests against measured gaps, it erred by 0.2 eV without bias for 29 common s–p semiconductors, where r²SCAN was 0.55 too low. mBJ averaged 0.7 too low for wide-gap insulators, 0.4 for empty d shells and 1.3 for copper(I). Open d shells can be far off. VASP gives the potential and its levels, and our own scripts find the band edges.", "caveats": ["The authors of mBJ fitted its two parameters to the measured band gaps of 23 solids, and this crystal may have been among them."]}, "values": {"band_gap_in_mBJ_in_eV": 1.77, "excess_of_the_least_direct_gap_over_the_band_gap_in_mBJ_in_eV": 0.5}, "structure": {"cell": {"a": 6.159}, "sites": [["Al", "4a", 0, 0, 0], ["Sb", "4c", 0.25, 0.25, 0.25]], "relaxed_in": "r²SCAN+rVV10", "starting_structure": "a measured one from the Crystallography Open Database"}, "notes_on_the_results": {"notes": ["Band gap in mBJ, by VASP, on the structure that r²SCAN+rVV10 gave: 1.77 eV, indirect, from Γ to a point near k = (0.85, 0, 0). The least direct gap is 2.27 eV, at Γ. Here k is in the reciprocal axes of the conventional cell.", "The potential's strength c, which follows from the cell's mean of |∇ρ|/ρ, is 1.16. Becke and Johnson's own potential has c = 1.", "Band gap in r²SCAN+rVV10 itself, by our DFT code in the ground state: 1.44 eV, indirect, from Γ to a point near k = (0.89, 0, 0)."]}, "run_times": {"this_calculation": ["VASP, mBJ ground state and band-edge search (2 atoms, 6×6×6 k-mesh): 33 s on 16 vCPUs (AMD EPYC)."]}}